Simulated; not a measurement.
{"formula": "CaSi(BO3)2", "space_group": "R-3", "property": "point defect", "of": {"defect": "F on O's site"}, "method": {"name": "HSE06 supercell at one k-point, with the atoms held where r²SCAN left them after a search in PBEsol, and corrected for its size", "program": "VASP 6.6.1, with our DFT code for the band gap and the permittivities, and pydefect 0.10.1 for the correction"}, "notes": ["Charges from +1 to −1 were calculated, in a supercell of 110 atoms whose images lie 10.6 Å apart. There, at one mean-value k-point, away from Γ, VASP relaxed eleven defect structures with PBEsol, and then, with r²SCAN, the best at each charge that the defect held. A relaxation stops, often at its first step in the second functional, once it is predicted to gain under 4 meV more in the first or 8 meV in the second, and that gain is counted. One that runs out of steps may have up to 50 meV left. The size correction (after Kumagai and Oba) uses a static permittivity of 7.3 to 9.0 by axis.", "Only the nearest neighbours are listed, so longer bonds may be left out.", "The remaining notes are on the crystal's structure and ground state.", "The gap in r²SCAN is typically 20 to 30% too narrow, by our tests."], "caution": "Some of these results are doubtful; see the notes after them.", "structure": {"cell": {"a": 4.616, "c": 15.314}, "sites": [["Ca", "3a", 0, 0, 0], ["Si", "3b", 0, 0, 0.5], ["B", "6c", 0, 0, 0.2307], ["O", "18f", 0.0102, 0.4048, 0.9016]], "relaxed_in": "r²SCAN", "starting_structure": "a calculated one from the Open Quantum Materials Database"}, "values": {"host_band_gap_eV": 7.85, "stable_charges": [1, -1], "transition_levels": [{"charges": "+1/-1", "above_valence_band_eV": 5.69, "below_conduction_band_eV": 2.16}]}, "ground_state": {"method": "r²SCAN", "program": "our DFT code", "energy_above_hull_meV_per_atom": 68, "magnetic_order": "none"}, "notes_on_the_results": {"notes": ["VASP then ran HSE06 on three of the defect's structures and on the perfect cell, with the atoms held. Those are the states that were stable in r²SCAN or might become so, and the hybrid hasn't tested any other charge. The valence-band top is the perfect cell's highest level, moved by r²SCAN's step from its k-point to the true top, and the gap of 7.9 eV is HSE06's by our DFT code.", "As the Fermi level rises through the gap, the defect's charge goes from +1 to −1. (+1/−1) lies 5.69 eV above the valence-band top and 2.16 eV below the conduction-band bottom. It takes more than one electron at once (negative U), and there the charge 0 lies 0.77 eV higher.", "Counting from the valence-band top, the study from r²SCAN's energies, in the same gap, has (+1/−1) at 5.65 eV.", "At a charge of +1, it has 1 B at 1.42 Å, where O had 1 B at 1.37 Å and 1 Si at 1.79 Å (of which 1 Si is now 2.32 Å away), and lies 0.3 Å off the site. At a charge of −1, it has 1 B at 1.51 Å and 1 Ca at 2.26 Å, where O had 1 B at 1.37 Å, 1 Si at 1.79 Å and 1 Ca at 2.38 Å (of which 1 Si is now 2.78 Å away), and lies 1.3 Å off the site.", "HSE06 often makes so wide a gap too narrow, by a few tenths of an eV or, in the widest, by over 2 eV, so levels may lie further from one edge or both than is given, and one just inside the true gap may be missed."], "on_the_method": {"known_error": "Twenty donors' levels were 0.13 eV from measured ones on average, but the eight deeper than 0.1 eV were 0.3 off and the worst 1.2."}}, "run_times": {"this_property": ["Our DFT code, r²SCAN single point (10 atoms, 100 k-points): 5 s on 4 vCPUs (AMD EPYC).", "Our DFT code, HSE06 single point with band energies (10 atoms, 4×4×4 k-mesh, bands at 2 k-points): 29 s on 16 vCPUs (AMD EPYC).", "Our DFT code, r²SCAN single point with band energies (10 atoms, 200 k-points, bands at 4 k-points): 9 s on 4 vCPUs (AMD EPYC).", "Our DFT code, r²SCAN DFPT Γ-point phonons, permittivity and Born charges with their ground state (10 atoms, 100 k-points, further k-points of its own for the field's response): 13 s on 16 vCPUs (AMD EPYC).", "pydefect, finite-size charge corrections, 12 runs: 2 to 3 s each on 4 vCPUs, summing to 27 s.", "Its runs, timed or not, include those on the perfect crystal, and the semilocal search for the defect's structures."]}}